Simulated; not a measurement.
{"formula": "AgNiCo3O8", "space_group": "C2/m", "property": "a calculation that gave no result", "of": {"calculation": "magnetocrystalline anisotropy", "settings": {"functional": "r2SCAN", "self-consistent": false}}, "method": {"name": "magnetocrystalline anisotropy, for the crystal as relaxed in r²SCAN+U (U = 2.4 eV on Ni and 2.3 eV on Co)", "program": "dft"}, "notes": ["The remaining notes are on the crystal's structure and ground state.", "In our tests on oxides, the gap in r²SCAN with a U missed measured ones by 0.5 eV on average, and was about as often too wide as too narrow.", "r²SCAN+U can choose the wrong magnetic order, or give one to a crystal that really has none.", "With a U, an order of the d orbitals can distort a crystal far more than it really does."], "structure": {"cell": {"a": 9.817, "b": 5.621, "c": 5.834, "beta": 112.4}, "sites": [["Ag", "2a", 0, 0, 0], ["Ni", "2d", 0, 0.5, 0.5], ["Co", "2c", 0, 0, 0.5], ["Co", "4f", 0.25, 0.25, 0.5], ["O", "4i", 0.207, 0, 0.6735], ["O", "4i", 0.2951, 0, 0.3291], ["O", "8j", 0.0451, 0.2398, 0.3141]], "relaxed_in": "r²SCAN+U (U = 2.4 eV on Ni and 2.3 eV on Co)", "starting_structure": "a calculated one, made by putting other elements into a structure from the Materials Project or the Crystallography Open Database and relaxing it with the learned potential PET-OMat"}, "ground_state": {"method": "r²SCAN+U", "program": "dft", "energy_above_hull_meV_per_atom": 108, "magnetic_order": "antiferromagnetic"}, "notes_on_the_results": {"notes": ["The anisotropy is not settled, since the spins' response to spin–orbit coupling comes out unstable. An unstable response may be the method's fault, or the calculated collinear order may be no minimum.", "The remaining notes are on the crystal's structure and ground state.", "The crystal's relaxation began in space group R-3m with 13 atoms in the primitive cell, and didn't keep that symmetry."]}, "run_times": {"this_calculation": ["r²SCAN single point with force-theorem magnetic anisotropy, stopped by an error, 3 runs (26 atoms, 144 k-points, spin-polarised): 2.9 to 5.9 min each on 16 vCPUs (AMD EPYC), summing to 13 min."]}}